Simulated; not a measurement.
{"material": "Cmcm YGe(010) on Im-3m W(111)", "family": "joints between two conductors", "design": {"substrate": "W", "film": "YGe", "fit": 1}, "method": "One abrupt interface between two stoichiometric slabs in vacuum, at 0 K, with the film strained to the substrate. Indices are on the axes of each space group's standard setting. Each crystal was relaxed beforehand in r²SCAN+rVV10 in VASP. The learned potential PET-MAD ranked its faces and endings, and with D3 chose the arrangement, and but for magnetic metals and some other magnets set the film's thinning and inner displacements and each slab's far face, which DFT holds as they are. r²SCAN+rVV10 in our DFT code (PAW, 480 eV, dipole correction) relaxed up to 6 Å on each side of the interface, and the same atoms of each slab alone, for up to three pairs of endings. The values are those of the pair with the highest work of separation less the cost of its two cuts, which is the potential's less what the bare slabs gain in DFT.", "check_against_measurements": {"summary": "The works were compared with published values for 30 pairs. The 6 pairs of solid elements, whose values rest on estimated surface energies, were 0.27 J/m² off (root mean square), but the 24 of a metal on a carbide, nitride or boride, mostly measured as liquid drops and then raised by 28% (the median by which the solid metals' calculated surface energies exceed their liquids' measured surface tensions), were 1.3 J/m² too high on average, and their differences hardly beat predicting none (1.15 against 1.26 J/m²). The work functions of 41 faces, nearly all of elements, were 0.31 eV off, and 0.11 eV too low on average. Works between other compounds, and the distance, are unchecked. About a fifth of the library was added after this comparison: most of its magnets, ordered alloys and semimetals, every crystal of over 24 atoms, and those with Pr, Nd or a noble gas.", "properties": {"work of separation": {"bar": "missed, with an error in a change of 1.18 J/m², against a bar of 0.45 and 1.44 for predicting no change", "least_change_taken_as_resolved": "1.45 J/m²"}, "contact potential": {"bar": "missed, with an error in a change of 0.41 eV, against a bar of 0.30 and 0.82 for predicting no change", "least_change_taken_as_resolved": "0.45 eV"}}}, "warnings": ["Nothing tests how far the two crystals would react in time, or whether this interface could be grown. Other faces, endings or oxygen contents can give very different values."], "caution": "Some of these results are doubtful; see the notes after them.", "substrate": {"formula": "W", "space_group": "Im-3m", "lattice_lengths_A": [3.159, 3.159, 3.159], "face": "(111)", "cells_in_the_ending": 1, "outer_planes_before_relaxing": "W, W at 0.9 Å, W at 1.8 Å, W at 2.7 Å", "bare_work_function_eV": 4.26}, "film": {"formula": "YGe", "space_group": "Cmcm", "lattice_lengths_A": [4.276, 10.685, 3.942], "face": "(010)", "cells_in_the_ending": 1, "outer_planes_before_relaxing": "Y, Ge at 0.6 Å, Ge at 2.4 Å, Y at 3.0 Å", "on_the_relaxed_bare_face": "each element's outermost atom lies at a depth of 0.0 Å for Y and 0.4 Å for Ge", "note": "The lattice lengths are the unstrained crystal's, and the bare levels the strained film's.", "bare_work_function_eV": 2.62}, "fit": "2 cells of YGe(010) on 2 of W(111), with [100] along [10-1], in 34.6 Å² and 50 atoms; the film is strained by +4.5% and −1.9% in the plane and −0.3% along its normal", "values": {"work_of_separation_J_per_m2": 3.4, "shortest_distance_across_A": 2.58, "contact_potential_eV": -1.64}, "standard_errors": {"work_of_separation_J_per_m2": 0.04, "contact_potential_eV": 0.86, "shortest_distance_across_A": 0.07}, "definitions": {"work_of_separation_J_per_m2": "The energy to part the interface into two relaxed slabs, with the film still strained.", "shortest_distance_across_A": "The shortest distance between an atom of the substrate and one of the film.", "contact_potential_eV": "The film's work function less the substrate's, on the bare faces that join.", "standard_errors": "Rough allowances for tied endings, a field in a slab, charge in r²SCAN's bands or a semimetal's gap on the k-mesh. They aren't statistical, and leave out the method's own error."}, "search": ["the learned potential PET-MAD, with D3's dispersion, relaxed 32 placings of 2 pairs of endings, and has a work of separation of 3.69 J/m² for this one", "YGe ends, before relaxing and in one cell of its face, in Y, Ge at 0.6 Å, Ge at 2.4 Å, Y at 3.0 Å"], "other_endings": ["in the same DFT with YGe ending in Ge, Y at 0.6 Å, Y at 3.0 Å, which ranks 0.03 J/m² behind: contact potential +0.08 eV and work of separation 3.33 J/m², with a bare work function of 4.34 eV for YGe and Ge–W nearest across (its joined cell's furthest atom, of Y, moved 0.60 Å)", "another pair of endings ties with the first, in this ranking or in the potential's alone, so its values could have come first"], "bonding": "shortest distance across 2.58 Å (Ge–W, the film's atom first); contacts within 1.17 times their covalent radii and 0.7 Å of both atoms' shortest: Ge–W 23.1 per nm² at 2.58–3.25 Å, Y–W 17.4 per nm² at 2.88–3.43 Å", "structure": {"cell_A": [[4.467, 0.0, 0.0], [0.0, 7.738, 0.0], [0.0, 0.0, 40.32]], "symbols": "W W W W W W W W W W W W W W W W W W W W W W W W W W Y Ge Ge Y Y Ge Ge Y Y Ge Ge Y Y Ge Ge Y Y Ge Ge Y Y Ge Ge Y", "substrate_atoms": 26, "positions_from_the_learned_potential_A": [[0.0, 7.73, 7.13], [2.24, 1.29, 7.86], [0.0, 2.57, 8.64], [2.24, 3.87, 9.61], [2.24, 1.29, 10.53], [0.0, 2.58, 11.44], [0.0, 0.0, 12.36], [2.23, 1.29, 13.28], [4.47, 2.57, 14.18], [4.46, 0.0, 15.1], [2.23, 1.3, 16.05], [4.46, 2.52, 16.92], [4.46, 7.7, 17.81], [2.24, 3.87, 7.13], [0.01, 5.15, 7.86], [2.24, 6.44, 8.64], [0.0, 7.74, 9.61], [0.0, 5.16, 10.53], [2.24, 6.45, 11.44], [2.23, 3.87, 12.36], [4.47, 5.16, 13.28], [2.23, 6.46, 14.18], [2.23, 3.87, 15.06], [4.46, 5.17, 16.0], [2.23, 6.5, 16.9], [2.23, 3.96, 17.61], [2.22, 0.06, 33.19], [4.46, 2.0, 32.8], [4.46, 0.06, 30.96], [2.23, 2.0, 30.37], [4.46, 0.06, 28.0], [2.22, 2.0, 27.43], [2.22, 0.06, 25.62], [4.46, 2.0, 25.06], [2.23, 0.11, 22.68], [4.46, 2.08, 22.0], [4.46, 0.05, 20.46], [2.23, 1.68, 19.38], [2.22, 3.93, 33.19], [4.46, 5.87, 32.8], [4.46, 3.93, 30.96], [2.23, 5.86, 30.37], [4.46, 3.93, 28.0], [2.22, 5.87, 27.43], [2.22, 3.93, 25.62], [4.46, 5.86, 25.06], [2.22, 3.89, 22.68], [4.46, 5.8, 22.14], [4.46, 4.35, 18.82], [2.23, 5.93, 19.88]], "relaxed_positions_A": [[0.0, 7.73, 7.13], [2.24, 1.29, 7.86], [0.0, 2.57, 8.64], [2.24, 3.87, 9.61], [2.24, 1.29, 10.53], [0.0, 2.58, 11.44], [0.0, 0.0, 12.36], [2.23, 1.29, 13.3], [4.47, 2.56, 14.2], [4.47, -0.01, 15.13], [2.23, 1.27, 16.06], [4.47, 2.53, 16.95], [4.47, 7.66, 17.85], [2.24, 3.87, 7.13], [0.01, 5.15, 7.86], [2.24, 6.44, 8.64], [0.0, 7.74, 9.61], [0.0, 5.16, 10.53], [2.24, 6.45, 11.44], [2.23, 3.87, 12.36], [4.47, 5.16, 13.26], [2.23, 6.46, 14.18], [2.23, 3.87, 15.06], [4.47, 5.16, 15.91], [2.23, 6.48, 16.96], [2.23, 3.9, 17.61], [2.23, 0.07, 33.27], [4.47, 2.0, 32.87], [4.47, 0.07, 31.03], [2.23, 2.0, 30.44], [4.47, 0.07, 28.07], [2.23, 2.0, 27.5], [2.23, 0.07, 25.69], [4.47, 2.0, 25.13], [2.23, 0.14, 22.75], [4.47, 2.11, 22.05], [4.47, 0.06, 20.52], [2.23, 1.69, 19.47], [2.23, 3.94, 33.27], [4.47, 5.87, 32.87], [4.47, 3.94, 31.03], [2.23, 5.87, 30.44], [4.47, 3.94, 28.07], [2.23, 5.87, 27.5], [2.23, 3.94, 25.69], [4.47, 5.87, 25.13], [2.23, 3.88, 22.75], [4.47, 5.79, 22.23], [4.47, 4.77, 18.58], [2.23, 5.9, 20.02]], "largest_force_eV_per_A": 0.044}, "notes_on_the_results": {"warnings": ["The joined cell has rearranged, moving an atom of Ge in YGe by 2.0 Å, and another search could end elsewhere.", "The crystals have begun to react or mix, and the values include that. These atoms have lost at least half of their shortest bonds to their own crystal, and are bonded to the other: 1 Ge of YGe (from Y to W)."]}, "run_times": ["structure search with the learned potential PET-MAD and D3 (50 atoms): 104 s on 16 vCPUs (AMD EPYC).", "r²SCAN+rVV10 relaxation of a slab in our DFT code, 4 runs (24 to 50 atoms): 20 to 202 s each on 16 vCPUs (AMD EPYC, Intel Xeon).", "r²SCAN+rVV10 single point of a slab in our DFT code, 4 runs (24 to 50 atoms): 19 to 86 s each on 16 vCPUs (AMD EPYC).", "r²SCAN+rVV10 relaxation of a slab in our DFT code (24 atoms): 56 s on 16 vCPUs (AMD EPYC).", "r²SCAN+rVV10 single point of a slab in our DFT code (24 atoms): 64 s on 16 vCPUs (AMD EPYC)."]}